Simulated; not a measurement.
{"formula": "C4H14CaN2O7", "space_group": "P-1", "property": "Seebeck coefficient against doping and temperature", "of": {"carriers": "holes"}, "method": {"name": "Boltzmann equation at a constant relaxation time, on HSE06's bands with spin–orbit coupling, as our own script fitted them to its levels and r²SCAN's", "program": "The DFT code and BoltzTraP2 26.3.1", "known_error": "In our only tests with gaps over 1 eV in r²SCAN, on three oxides and TiCoSb, whose gaps reach 2.2 eV, it fell short of all 14 measured coefficients, typically by a third. Our checks add no k-points between the lines that a note describes, so a value can occasionally be off by several times what they show, above all where many bands cross near an edge, as in a supercell."}, "notes": ["Each mass is that of one parabolic band with as many holes and the same conductivity or Seebeck coefficient.", "While one sign of carrier conducts, the coefficient depends on how the relaxation time changes with energy, and not on its length. The second set of values has scattering in proportion to the density of states, which in doped crystals missed measurements by more, nearly always falling short, and sometimes had the wrong sign.", "The highest power factor is sought among the dopings of 10¹⁷ to 10²¹ per cm³ that give the coefficient the carriers' own sign, and leave the Fermi level within 0.5 eV of the gap.", "Doping only moves the Fermi level in the static crystal's bands, which is crude at 10²¹ per cm³. Phonon drag and polarons are left out, and whether the crystal can be so doped or so heated isn't calculated.", "The remaining notes are on the crystal's structure and ground state.", "The gap in r²SCAN+rVV10 is typically 20 to 30% too narrow, by our tests."], "caution": "Some of these results are doubtful; see the notes after them.", "values": {"net_doping_per_cm3": [1e+18, 1e+19, 1e+20, 1e+21], "seebeck_coefficient_microvolt_per_K": {"300 K": [686, 488, 292, 104], "600 K": [741, 543, 344, 144], "900 K": [772, 573, 374, 175]}, "seebeck_coefficient_with_scattering_by_density_of_states_microvolt_per_K": {"300 K": [648, 450, 259, 105], "600 K": [726, 528, 330, 134], "900 K": [759, 560, 362, 163]}, "seebeck_coefficient_by_axis_microvolt_per_K": {"best conducting": {"300 K": [695, 496, 300, 108], "600 K": [745, 546, 347, 146], "900 K": [773, 574, 376, 176]}, "second": {"300 K": [625, 427, 230, 38], "600 K": [688, 489, 291, 96], "900 K": [731, 532, 334, 142]}, "third": {"300 K": [605, 407, 208, null], "600 K": [706, 508, 312, null], "900 K": [780, 582, 386, 206]}}, "conductivity_over_relaxation_time_1e18_per_ohm_m_s": {"300 K": [0.0092, 0.092, 0.91, 8.4], "600 K": [0.0075, 0.075, 0.75, 6.7], "900 K": [0.0059, 0.059, 0.58, 5.2]}, "conductivity_over_relaxation_time_by_axis_1e18_per_ohm_m_s": {"best conducting": {"300 K": [0.025, 0.25, 2.5, 24], "600 K": [0.021, 0.21, 2.1, 19], "900 K": [0.017, 0.17, 1.6, 15]}, "second": {"300 K": [0.0019, 0.019, 0.17, 0.9], "600 K": [0.00095, 0.0094, 0.091, 0.61], "900 K": [0.00059, 0.0059, 0.057, 0.44]}, "third": {"300 K": [0.0011, 0.011, 0.094, null], "600 K": [0.00051, 0.0051, 0.048, null], "900 K": [0.00037, 0.0037, 0.037, 0.32]}}, "fermi_level_below_the_valence_band_top_eV": {"300 K": [-0.14, -0.08, -0.02, 0.07], "600 K": [-0.34, -0.22, -0.1, 0.04], "900 K": [-0.56, -0.38, -0.2, 0.0]}, "conductivity_mass_in_electron_masses": {"300 K": [3.1, 3.1, 3.1, 3.4], "600 K": [3.7, 3.7, 3.8, 4.2], "900 K": [4.8, 4.8, 4.9, 5.4]}, "seebeck_mass_in_electron_masses": {"300 K": [4.5, 4.5, 4.4, 3.8], "600 K": [3.4, 3.4, 3.4, 2.9], "900 K": [2.9, 2.9, 2.8, 2.6]}, "highest_power_factor_over_relaxation_time_1e10_W_per_m_K2_s": {"300 K": 11, "600 K": 15, "900 K": 16}, "doping_at_that_power_factor_per_cm3": {"300 K": 4e+20, "600 K": 6e+20, "900 K": 8e+20}, "seebeck_coefficient_at_that_power_factor_microvolt_per_K": {"300 K": 169, "600 K": 188, "900 K": 192}, "gap_of_these_bands_eV": 6.23}, "structure": {"cell": {"a": 5.936, "b": 9.491, "c": 9.144, "alpha": 82.14, "beta": 88.54, "gamma": 76.95}, "sites": [["Ca", "2i", 0.2181, 0.1137, 0.3866], ["C", "2i", 0.1108, 0.8863, 0.8977], ["C", "2i", 0.0331, 0.2186, 0.0327], ["C", "2i", 0.1628, 0.4727, 0.2847], ["C", "2i", 0.4211, 0.4066, 0.3055], ["O", "2i", 0.0628, 0.9438, 0.7657], ["O", "2i", 0.1526, 0.8622, 0.4708], ["O", "2i", 0.2705, 0.9088, 0.9717], ["O", "2i", 0.4006, 0.7708, 0.2349], ["O", "2i", 0.3936, 0.056, 0.6354], ["O", "2i", 0.4412, 0.5176, 0.7484], ["O", "2i", 0.4782, 0.2792, 0.3747], ["N", "2i", -0.0237, 0.619, 0.6334], ["N", "2i", 0.2566, 0.1893, 0.1072], ["H", "2i", -0.0656, 0.3282, 0.048], ["H", "2i", 0.1296, 0.5854, 0.3099], ["H", "2i", -0.0268, 0.6097, 0.5242], ["H", "2i", 0.2033, 0.824, 0.3778], ["H", "2i", 0.1455, 0.5869, 0.668], ["H", "2i", 0.124, 0.4823, 0.1669], ["H", "2i", 0.0449, 0.2127, 0.9138], ["H", "2i", 0.2758, 0.8063, 0.5413], ["H", "2i", 0.2753, 0.0154, 0.6968], ["H", "2i", 0.3451, 0.8172, 0.134], ["H", "2i", 0.3406, 0.2698, 0.0731], ["H", "2i", 0.4379, 0.1302, 0.6879], ["H", "2i", 0.3595, 0.0992, 0.0721], ["H", "2i", 0.4601, 0.665, 0.2324]], "relaxed_in": "r²SCAN+rVV10", "starting_structure": "a measured one from the Crystallography Open Database"}, "ground_state": {"method": "r²SCAN+rVV10", "program": "dft", "energy_above_hull_meV_per_atom": 76, "magnetic_order": "none"}, "notes_on_the_results": {"notes": ["The bands are r²SCAN's, corrected by a fit to HSE06's own levels at 37 k-points. Near the edges the fit misses a point that is left out of it by about 4 meV, on average.", "The bands have a gap of 6.23 eV, against a gap of 5.07 eV in r²SCAN with spin–orbit coupling.", "Within 0.3 eV of their top, the valence bands have maxima at the zone-boundary point k = (0.5, 0, −0.5) (one valley), at the zone-boundary point k = (0.5, 0, 0) (one valley, 0.06 eV lower), at the zone-boundary point k = (0.5, 0.5, 0) (one valley, 0.23 eV lower) and at the zone-boundary point k = (0.5, 0, 0) (one valley, 0.26 eV lower). Here k is in the reciprocal axes of the conventional cell. Valleys with a barrier of under 15 meV between them count as one. Where two bands cross, the interpolation can make the crossing look like a valley.", "The sums count the calculated bands' states within 1.2 eV of the band edges, with BoltzTraP2's limit on the Fermi function's argument (fd._FD_XMAX) set to 60. For the second set, our script finds the mean squared velocity at each energy in bins of 0.005 meV, on up to eight randomly shifted k-meshes.", "BoltzTraP2 interpolated the bands from 1,220 k-points that symmetry leaves distinct, and misses further points near the edges by about 1 meV. The crystal's lattice planes lie up to 9.2 Å apart, so each k-point near a band edge was put on a line of 16 across the zone, at right angles to those planes. As a check, the sums were repeated with lines of half as many, and with a Fourier series that is smoother from one line to the next, each time with other random shifts. That changes the given tables of Seebeck coefficients and conductivities by 1% or less, with a coefficient's size taken as at least 86 μV/K and at most 500. The values along an axis are null wherever it conducts under 2% as well as the best, since the fit's errors of a few meV can exceed the bands' own dispersion along it.", "The values without an axis are for grains of all orientations side by side. In so low a symmetry the axes are the conductivity's principal ones, which are found anew at each doping and temperature. It can conduct under 5% as well along the second and along the third as it does at best, so the coefficient there is of little use.", "The remaining notes are on the crystal's structure and ground state.", "The crystal's relaxation moved far from the starting structure."]}, "run_times": {"this_property": ["r²SCAN single point, 2 runs (56 atoms): 8 s (24 k-points) and 25 s (84 k-points) on 16 vCPUs (AMD EPYC).", "r²SCAN single point with band energies, 3 runs (56 atoms, 24 k-points): from 10 s (bands at 15 k-points) to 26 s (bands at 85 k-points) on 16 vCPUs (AMD EPYC), summing to 56 s.", "r²SCAN+SOC single point with band energies, 6 runs (56 atoms, 24 k-points): from 41 s (bands at 7 k-points) to 3.4 min (bands at 70 k-points) on 16 vCPUs (Intel Xeon), summing to 12 min.", "Gaussian-process model of a hybrid's correction to the bands, 3 runs: 2 to 3 s each on 4 vCPUs (Intel Xeon), summing to 8 s.", "HSE06+SOC single point with band energies, 4 runs (56 atoms, 12 k-points, light settings): from 2.0 min (bands at 6 k-points) to 3.0 min (bands at 9 k-points) on 32 vCPUs (Intel Xeon), summing to 10 min.", "r²SCAN+SOC single point with band energies, 12 runs (56 atoms, 24 k-points): from 99 s to 5.3 min (both of those: bands at 83 k-points) on 16 vCPUs (Intel Xeon), summing to 30 min.", "BoltzTraP2, band interpolation and Boltzmann transport, 3 runs (56 atoms, 20 bands): from 36 s (612 irreducible k-points) to 52 s (1,220 irreducible k-points) on 4 vCPUs (AMD EPYC), summing to 2.3 min.", "BoltzTraP2, band interpolation and search for valleys (56 atoms, 20 bands, 238 irreducible k-points): 4 s on 4 vCPUs (AMD EPYC).", "Together these used 17 vCPU-hours."]}}